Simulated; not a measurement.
{"formula": "GaAlSb2", "space_group": "P-4m2", "property": "a dopant's or impurity's charge states, levels and formation energy", "of": {"defect": "Na on Ga's site"}, "series": ["Guests on Ga's site in GaAlSb2 (P-4m2)", "Na on Ga's site in different crystals"], "results": {"r²SCAN+rVV10": {"method": {"name": "r²SCAN+rVV10 supercell at one k-point, searched from several starting structures in PBEsol, corrected for its size, and set against HSE06's band edges, with the energies of the states that are stable or nearly so from a larger supercell of 96 atoms at four k-points", "program": "VASP 6.6.1 for the supercells and the alignment of the band edges, and our DFT code for the host's permittivities, gap in HSE06 and competing phases, with our own scripts for the search, the relaxations and the size correction", "known_error": "As it's run here, against 16 measured levels of s and p elements on a site (12 in Si or Ge), this method was 0.09 eV off on average, or 7% of the gap (34% at worst), where guessing mid-gap is 31% off. That passed our mark. It gave no value for 2 more. The tests of the method as it's run here weren't blind: the calculation, and our rules for which values count, were refined after results on those cases had been seen, though nothing was fitted to them. Formation energies were checked only for 8 interstitial 3d metals in Si, and were 0.43 eV (16%) from measured ones on average, and mostly too low.", "formation_energies": "They are VASP's, all raised by 0.02 eV, which is our DFT code's difference from it on single points at a charge of −2, each with its own elements. That is because VASP's PAW files here are lighter."}, "values": {"host_band_gap_in_HSE06_eV": 1.09, "stable_charges": [0, -1, -2], "further_charges_may_be_stable": true, "transition_levels": [{"charges": "0/-1", "above_valence_band_eV": 0.07, "below_conduction_band_eV": 1.02, "kind": "probably a shallow acceptor"}, {"charges": "-1/-2", "above_valence_band_eV": 0.39, "below_conduction_band_eV": 0.7}], "formation_energy_with_fermi_level_at_valence_band_top_eV": {"0": 2.67, "-1": 2.74, "-2": 3.13}, "formation_energy_with_fermi_level_in_mid_gap_eV": 2.04, "growth_for_these_energies": {"favours_the_defect": "most", "chemical_potentials_from_elements_at_0_K_eV": {"Na": -0.88, "Ga": -0.41}, "in_equilibrium_with": ["elemental Sb", "solid GaSb from the Materials Project", "solid AlSb from the Materials Project", "solid Na₇Al₂Sb₅ from the Materials Project"]}, "unpaired_electrons": {"0": null, "-1": 1, "-2": 0}}, "bader_charges": {"method": "Bader's partition of r²SCAN+rVV10's density in our DFT code, on VASP's structures and spins, in units of e. They are usually much smaller than formal charges.", "by_the_cell's_charge": {"0": {"guest": 0.77, "atom_that_it_replaces": 0.4, "nearest_neighbours": [{"element": "Sb", "count": 4, "mean_charge": -1.3, "in_the_perfect_crystal": -1.12}]}, "−1": {"guest": 0.77, "atom_that_it_replaces": 0.4, "nearest_neighbours": [{"element": "Sb", "count": 4, "mean_charge": -1.35, "in_the_perfect_crystal": -1.12}]}, "−2": {"guest": 0.77, "atom_that_it_replaces": 0.4, "nearest_neighbours": [{"element": "Sb", "count": 4, "mean_charge": -1.44, "in_the_perfect_crystal": -1.12}]}}}, "second_code": {"method": "Our DFT code repeated the stable states in r²SCAN+rVV10 as single points on VASP's structures and spins, with its own PAW files and its own energies of the elements. It then searched each for a lower electronic state, with the spin free and the atoms held. The structures, the band edges, any change in a larger supercell and any hydrogen-like estimate are taken from the first calculation, so those aren't checked.", "levels_above_valence_band": {"(0/−1)": {"VASP_eV": 0.07, "dft_eV": 0.07, "difference_as_percent_of_the_gap": 0.1}, "(−1/−2)": {"VASP_eV": 0.39, "dft_eV": 0.39, "difference_as_percent_of_the_gap": -0.2}}, "formation_energy_from_the_elements_in_mid_gap": {"VASP_eV": 1.55, "dft_eV": 1.57, "difference_as_percent": 1.5}, "search_by_charge": {"0": "It found no state more than 0.05 eV lower.", "−1": "It found no state more than 0.05 eV lower.", "−2": "It found no state more than 0.05 eV lower."}}}, "HSE06": {"method": {"name": "HSE06 supercell at one k-point, with the atoms relaxed from where r²SCAN+rVV10 left them after a search in PBEsol, and corrected for its size, with r²SCAN+rVV10's changes of energy in a larger supercell of 96 atoms at four k-points", "program": "Our DFT code, after the semilocal runs in VASP 6.6.1, with our own scripts for the search, the relaxations and the size correction", "known_error": "As it's run here, against 18 measured levels of s and p elements on a site (13 in Si or Ge), this method was 0.08 eV off on average, or 9% of the gap (36% at worst), and mostly too high, where guessing mid-gap is 32% off. That passed our mark. The tests of the method as it's run here weren't blind: the calculation, and our rules for which values count, were refined after results on those cases had been seen, though nothing was fitted to them."}, "values": {"host_band_gap_eV": 1.09, "stable_charges": [0, -1, -2], "further_charges_may_be_stable": true, "transition_levels": [{"charges": "0/-1", "above_valence_band_eV": 0.13, "below_conduction_band_eV": 0.97, "doubt": "Its hole may be widely spread, which in so small a cell makes it too deep"}, {"charges": "-1/-2", "above_valence_band_eV": 0.52, "below_conduction_band_eV": 0.58, "doubt": "Its hole may be widely spread, which in so small a cell makes it too deep"}]}}, "DD-RSH-CAM": {"method": {"name": "DD-RSH-CAM supercell at one k-point, with the atoms relaxed from where r²SCAN+rVV10 left them after a search in PBEsol, and corrected for its size, with r²SCAN+rVV10's changes of energy in a larger supercell of 96 atoms at four k-points", "program": "Our DFT code, after the semilocal runs in VASP 6.6.1, with our own scripts for the search, the relaxations and the size correction", "known_error": "As it's run here, against 16 measured levels of s and p elements on a site (13 in Si or Ge), this method was 0.10 eV off on average, or 10% of the gap (42% at worst), and mostly too high, where guessing mid-gap is 31% off. That passed our mark. It gave no value for 2 more. The tests of the method as it's run here weren't blind: the calculation, and our rules for which values count, were refined after results on those cases had been seen, though nothing was fitted to them."}, "values": {"host_band_gap_eV": 1.16, "stable_charges": [0, -1, -2], "further_charges_may_be_stable": true, "transition_levels": [{"charges": "0/-1", "above_valence_band_eV": 0.19, "below_conduction_band_eV": 0.97, "doubt": "Its hole may be widely spread, which in so small a cell makes it too deep"}, {"charges": "-1/-2", "above_valence_band_eV": 0.56, "below_conduction_band_eV": 0.6, "doubt": "Its hole may be widely spread, which in so small a cell makes it too deep"}]}}}, "agreement": "The functionals r²SCAN+rVV10, HSE06 and DD-RSH-CAM agree that this defect can turn negative (an acceptor level), and that it is stable at a charge of 0, −1 and −2. A level counts here however deep it is, and needn't dope the crystal. Further charges may be stable in each. Of the levels that can be compared, (−1/−2) differs most: r²SCAN+rVV10, HSE06 and DD-RSH-CAM put it 36%, 48% and 48% of the way up their gaps, and differ by 12% of the gap. These results aren't independent: the hybrids start from r²SCAN+rVV10's structures and spins, or from each other's, and try no other charge, and r²SCAN+rVV10 takes HSE06's band edges.", "formation_energy_from_the_elements_in_mid_gap": {"about": "The guest comes from its element at 0 K, and any atom that it replaces returns to its own, so no compound limits their chemical potentials. The Fermi level is in the middle of HSE06's gap, and each method has its own lowest charge there. The elements have r²SCAN's structures and magnetic orders in each method, but for weak moments and moves worth under 0.05 eV, and any change that r²SCAN found in a larger supercell is added in each. Unless it's noted otherwise, the r²SCAN and rev-vdW-DF2 values are VASP's, shifted by our DFT code's difference from it on single points in r²SCAN. The HSE06 value comes from the same code and supercells as its levels, with no dispersion forces. The rev-vdW-DF2 value comes from single points in VASP on r²SCAN's structures and spins, at each charge within 0.5 eV of the lowest in r²SCAN. HSE06's and rev-vdW-DF2's formation energies haven't been checked against measurements.", "r²SCAN+rVV10": {"program": "VASP, shifted towards our DFT code", "charge": -2, "energy_eV": 1.57}, "HSE06": {"program": "our DFT code", "charge": -2, "energy_eV": 1.75, "by_charge_with_fermi_level_at_valence_band_top_eV": {"0": 2.2, "−1": 2.33, "−2": 2.84}}, "rev-vdW-DF2": {"program": "VASP, shifted towards our DFT code", "charge": -2, "energy_eV": 1.61}, "agreement": {"on_the_sign": "they agree", "spread_eV": 0.18, "spread_as_percent_of_the_mean_size": 11}}, "explaining_quantities": {"about": "These are for the first supercell, and the charges that came out stable, except those whose energy is only an estimate. Each functional relaxes from the last one's structure, and stops once it's predicted to gain under 8 meV more (16 in r²SCAN, after its first step), so distances may be a few hundredths of an Å off its own minimum, or still the last one's. One k-point can split bonds that should be equal, by as much as 6% for a soft centre in a narrow gap, and so a splitting of that size doesn't show a real distortion. A guest's move off its site may be false too. Orbitals are Kohn–Sham ones at the supercell's one k-point, which misses the band edges, and count from that functional's own valence-band top with no correction for the cell's charge, so they aren't transition levels. The nearest atoms needn't all be bonded.", "host_band_edges_on_r²SCAN+rVV10's_structure_with_the_mean_potentials_aligned": {"r²SCAN+rVV10": {"valence_band_top_eV": 0.0, "conduction_band_bottom_eV": 0.73}, "HSE06": {"valence_band_top_eV": -0.23, "conduction_band_bottom_eV": 0.86}}, "host_static_permittivity_in_r²SCAN_principal_values": [13.6, 13.6, 13.6], "r²SCAN+rVV10": {"moments_and_shares": "within VASP's atomic spheres", "nearest_atoms_of_the_replaced_atom_Å": {"Sb": [2.65, 2.65, 2.65, 2.65]}, "by_charge": {"0": {"is_settled": false, "nearest_atoms_Å": {"Sb": [2.86, 2.88, 2.89, 2.89]}, "guest_off_its_site_Å": 0.49, "largest_move_of_a_host_atom_Å": 0.62, "the_cell's_moment_μB": 0, "highest_filled_orbital": {"eV": -0.16, "percent_on_the_guest": 1}, "lowest_empty_orbital": {"eV": 0.17, "percent_on_the_guest": 1}}, "-1": {"no_atom_moved_in_this_functional": true, "nearest_atoms_Å": {"Sb": [2.84, 2.84, 2.87, 2.87]}, "guest_off_its_site_Å": 0.48, "largest_move_of_a_host_atom_Å": 0.64, "the_cell's_moment_μB": 1, "moment_on_the_guest_μB": 0.01, "highest_filled_orbital": {"eV": 0.04, "percent_on_the_guest": 1}, "lowest_empty_orbital": {"eV": 0.3, "percent_on_the_guest": 2}}, "-2": {"no_atom_moved_in_this_functional": true, "nearest_atoms_Å": {"Sb": [2.8, 2.81, 2.81, 2.82]}, "guest_off_its_site_Å": 0.05, "largest_move_of_a_host_atom_Å": 0.19, "the_cell's_moment_μB": 0, "highest_filled_orbital": {"eV": 0.15, "percent_on_the_guest": 1}, "lowest_empty_orbital": {"eV": 1.53, "percent_on_the_guest": 0}}}}, "HSE06": {"moments_and_shares": "Hirshfeld's and Voronoi's, in our DFT code", "nearest_atoms_of_the_replaced_atom_Å": {"Sb": [2.65, 2.65, 2.66, 2.66]}, "by_charge": {"0": {"nearest_atoms_Å": {"Sb": [2.88, 2.88, 2.89, 2.9]}, "guest_off_its_site_Å": 0.46, "largest_move_of_a_host_atom_Å": 0.62, "the_cell's_moment_μB": 0, "highest_filled_orbital": {"eV": -0.16, "percent_on_the_guest": 5}, "lowest_empty_orbital": {"eV": 0.34, "percent_on_the_guest": 5}}, "-1": {"nearest_atoms_Å": {"Sb": [2.86, 2.86, 2.88, 2.88]}, "guest_off_its_site_Å": 0.44, "largest_move_of_a_host_atom_Å": 0.63, "the_cell's_moment_μB": 1, "moment_on_the_guest_μB": 0.04, "highest_filled_orbital": {"eV": 0.01, "percent_on_the_guest": 3}, "lowest_empty_orbital": {"eV": 0.55, "percent_on_the_guest": 7}}, "-2": {"no_atom_moved_in_this_functional": true, "nearest_atoms_Å": {"Sb": [2.8, 2.81, 2.82, 2.82]}, "guest_off_its_site_Å": 0.05, "largest_move_of_a_host_atom_Å": 0.19, "the_cell's_moment_μB": 0, "highest_filled_orbital": {"eV": 0.12, "percent_on_the_guest": 4}, "lowest_empty_orbital": {"eV": 1.91, "percent_on_the_guest": 1}}}}, "DD-RSH-CAM": {"moments_and_shares": "Hirshfeld's and Voronoi's, in our DFT code", "nearest_atoms_of_the_replaced_atom_Å": {"Sb": [2.66, 2.66, 2.66, 2.66]}, "by_charge": {"0": {"nearest_atoms_Å": {"Sb": [2.87, 2.87, 2.87, 2.88]}, "guest_off_its_site_Å": 0.48, "largest_move_of_a_host_atom_Å": 0.61, "the_cell's_moment_μB": 0, "highest_filled_orbital": {"eV": -0.16, "percent_on_the_guest": 5}, "lowest_empty_orbital": {"eV": 0.44, "percent_on_the_guest": 5}}, "-1": {"nearest_atoms_Å": {"Sb": [2.85, 2.85, 2.87, 2.87]}, "guest_off_its_site_Å": 0.45, "largest_move_of_a_host_atom_Å": 0.62, "the_cell's_moment_μB": 1, "moment_on_the_guest_μB": 0.04, "highest_filled_orbital": {"eV": 0.03, "percent_on_the_guest": 3}, "lowest_empty_orbital": {"eV": 0.6, "percent_on_the_guest": 6}}, "-2": {"nearest_atoms_Å": {"Sb": [2.8, 2.8, 2.81, 2.81]}, "guest_off_its_site_Å": 0.05, "largest_move_of_a_host_atom_Å": 0.17, "the_cell's_moment_μB": 0, "highest_filled_orbital": {"eV": 0.14, "percent_on_the_guest": 5}, "lowest_empty_orbital": {"eV": 1.91, "percent_on_the_guest": 1}}}}}, "structure": {"host": {"relaxed_in": "r²SCAN+rVV10", "relaxed_by": "our DFT code", "cell": {"a": 4.338, "c": 6.129}, "sites": [["Ga", "1a", 0, 0, 0], ["Al", "1c", 0.5, 0.5, 0.5], ["Sb", "2g", 0, 0.5, 0.2487]], "starting_structure": "an ordered model of a disordered alloy, made by putting other elements into a structure from the Materials Project or the Crystallography Open Database and relaxing it with the learned potential PET-OMat"}, "defect_in_r²SCAN+rVV10": {"supercell_vectors_Å": [[-4.338, -8.677, -6.129], [4.338, -8.677, 6.129], [-8.677, 4.338, 6.129]], "the_16_nearest_atoms_from_the_guest_by_charge_Å": {"0, not settled": [["Sb", 0.0, 2.46, 1.46], ["Sb", -2.13, -0.22, -1.93], ["Sb", 0.0, -2.59, 1.28], ["Sb", 2.12, -0.2, -1.95], ["Al", -2.27, 2.04, 2.68], ["Al", 2.25, 2.05, 2.71], ["Ga", 0.0, 4.15, -0.51], ["Al", -2.22, -2.39, 2.65], ["Al", 2.19, -2.41, 2.68], ["Ga", 4.27, -0.18, -0.48], ["Ga", -4.33, -0.2, -0.56], ["Ga", 0.05, -4.51, -0.45], ["Al", -2.2, 1.9, -3.51], ["Al", 2.19, 1.91, -3.52], ["Sb", 2.18, -0.18, 4.15], ["Sb", -2.18, -0.19, 4.16]], "-1": [["Sb", -0.01, -2.54, 1.27], ["Sb", 0.0, 2.39, 1.53], ["Sb", -2.13, -0.32, -1.91], ["Sb", 2.12, -0.28, -1.92], ["Al", -2.27, 1.94, 2.74], ["Al", 2.24, 1.97, 2.78], ["Ga", -0.02, 4.09, -0.44], ["Al", 2.16, -2.51, 2.72], ["Al", -2.19, -2.5, 2.71], ["Ga", 4.27, -0.26, -0.42], ["Ga", -4.32, -0.29, -0.5], ["Al", -2.22, 1.81, -3.45], ["Al", 2.2, 1.83, -3.47], ["Ga", 0.04, -4.57, -0.35], ["Sb", 2.18, -0.28, 4.2], ["Sb", -2.18, -0.29, 4.21]], "-2": [["Sb", -0.02, 2.27, 1.64], ["Sb", -0.03, -2.29, 1.63], ["Sb", -2.28, -0.06, -1.65], ["Sb", 2.27, -0.02, -1.66], ["Ga", -0.07, 4.29, 0.02], ["Ga", 4.31, 0.01, -0.03], ["Ga", -0.01, -4.33, 0.05], ["Ga", -4.37, -0.05, -0.11], ["Al", 2.12, -2.26, 3.08], ["Al", 2.19, 2.14, -3.12], ["Al", -2.19, 2.21, 3.08], ["Al", 2.13, 2.25, 3.1], ["Al", -2.27, 2.1, -3.11], ["Al", 2.2, -2.18, -3.12], ["Al", -2.19, -2.24, 3.08], ["Al", -2.28, -2.19, -3.12]]}}}, "notes": {"on all the methods": ["Charges from 0 to −2 were calculated, in a supercell of 48 atoms whose images lie 11.5 Å apart. There, at one mean-value k-point, away from Γ, VASP relaxed 34 defect structures with PBEsol, and then, with r²SCAN+rVV10, the best at each charge that the defect held. A relaxation stops, often at its first step in the second functional, once it is predicted to gain under 4 meV more in the first or 8 meV in the second (16 after its first step), and that gain is counted. One that runs out of steps may have up to 50 meV left. The size correction (after Kumagai and Oba) uses a static permittivity of 13.6. Of the structures in PBEsol, 20 began from random distortions, at charges of 0, −1 and −2, and two of these came to no usable end. Where PBEsol left other forms near the best there, the lowest few were relaxed in r²SCAN+rVV10 too. Last, three in PBEsol began from the best structure of a nearby charge. That stage found no clearly lower state that is counted. Since the first supercell's size can decide between close structures, five more of them, at charges of 0 and −1, were relaxed in r²SCAN+rVV10 in a larger one too. No clearly lower state came of that.", "This Na has no valence electron left to give once the defect's charge is −2, so at 0 the further holes are on the host's atoms.", "Only the nearest neighbours are listed, so longer bonds may be left out.", "Every value leaves out spin–orbit coupling, which in r²SCAN+rVV10 narrows the host's gap by 0.21 eV (28%).", "The host was relaxed with its symmetry kept. On a coarser k-mesh that both codes took, VASP's gap with the supercell's PAW files differs from our DFT code's in HSE06 by +0.032 eV (+2.9%), and in DD-RSH-CAM by +0.132 eV (+11.2%). The conduction-band bottom is set by our DFT code's gap, so depths below it from VASP's cells would change by as much against VASP's own.", "DD-RSH-CAM's share of exact exchange comes from the electronic permittivity in r²SCAN, and wasn't made self-consistent. Fitted to the screening in the random-phase approximation on r²SCAN's bands, its inverse range is 1.15 Å⁻¹.", "The search can still miss a lower structure. In 91 settled defects of a random sample, twelve further random starting structures at each charge that they held lowered the least energy at some Fermi level by over 0.1 eV in 11, in r²SCAN's first supercell. The median of those falls was 0.4 eV (17% of the gap), and the largest 1.9 eV. Counting unstable charges too, 27 of 424 states fell by over 0.1 eV. This record's values include no such further random structures.", "To scale any error here, 0.1 eV is 9.1% of this crystal's gap in HSE06. The tests and other runs of ours that the methods' notes cite mostly used earlier builds of the programs."], "on r²SCAN+rVV10": ["Aligned by the mean electrostatic potential, HSE06's valence-band top lies 0.23 eV below r²SCAN+rVV10's, and its conduction-band bottom 0.13 eV above r²SCAN+rVV10's, whose gap is 0.73 eV with the supercell's settings. Unless it is said below, a deep level stays put while those edges move, so its depth changes by that edge's shift.", "With r²SCAN+rVV10, VASP also relaxed the states that are stable or nearly so in a larger supercell, of 96 atoms whose images lie 15.0 Å apart, and corrected them likewise. That changed their energies by +0.18 eV at 0, +0.08 eV at −1 and −0.01 eV at −2. In that cell they and the perfect crystal were last relaxed with four k-points in place of one, which by itself changed their energies by up to 0.02 eV, except that a state with a trapped or a widely spread carrier kept one, and takes that change from a state without it. The results include those changes, while the structures and the relaxation that follows a capture are the first cell's. Any other charge takes the change of the nearest one that was repeated. Counting from the valence-band top, the first cell alone gave (0/−1) at 0.17 eV; (−1/−2) at 0.48 eV. A still larger cell might move (0/−1) by up to as much again, either way.", "At a charge of 0 and −1 the hole has a wide orbital made of the band's own states, so that hole's energy is counted from the valence-band top, and moves with it from r²SCAN to HSE06.", "At a charge of −2, it has 4 Sb at 2.81 Å, where Ga had 4 Sb at 2.65 Å. At a charge of −1, with one unpaired electron and 32% of the atoms' spin on one Sb, it has 4 Sb at 2.84 to 2.87 Å, where Ga had 4 Sb at 2.65 Å, and lies 0.5 Å off the site. At a charge of 0, it has 4 Sb at 2.86 to 2.89 Å, where Ga had 4 Sb at 2.65 Å, and lies 0.5 Å off the site.", "These energies put the crystal 4 meV per atom above its competing phases of other formulas, which is within the functional's error, so it is taken as level with them, which narrows the chemical potentials' range or fixes them.", "The following capture's numbers are only for information, and aren't settled, since a carrier has a wide orbital, which so small a cell confines. At a charge of −1 the defect can capture an electron from the conduction-band bottom, which frees 0.70 eV. The atoms then move, by 6.5 amu^½ Å in mass-weighted distance, and give 0.15 eV to phonons, so the emission peaks at 0.55 eV. By the forces that set off that motion, the phonons' mean energy is 15 meV, and so the Huang–Rhys factor is 9.9. That makes the band 0.11 eV wide at half its height in the cold, and 0.21 eV at 300 K. The two states' parabolas cross 0.51 eV up, which is the classical barrier to capture without light. Any error in HSE06's gap passes into these energies.", "The spin isn't settled, since in the first supercell, with two unpaired electrons the charge of 0 lies only about 0.15 eV higher than with none. No run was made at a positive charge, since the search stops where PBEsol shows no level of the defect's own for more holes, so such a state isn't ruled out.", "The level (0/−1) is probably shallow, since nearly all of its depth is the correction for the cell's size.", "The chemical potentials rest on energies at 0 K in r²SCAN+rVV10, by our DFT code, of the elements, the host and any competing phases, each relaxed within its symmetry and searched for lower magnetic states in small cells. Those phases were picked from lists of known and predicted crystals by earlier calculations and learned potentials' estimates, so one may have been missed. Unmeasured cells that seem to be only the host with a little of the guest weren't counted."], "on HSE06": ["Our DFT code then relaxed the perfect cell and four of the defect's structures in HSE06, on the same lattice but without dispersion forces. The perfect cell's atoms moved by up to 0.01 Å, which gained 0.00 eV, and the defect's structures were given the same moves beforehand. The valence-band top and the gap of 1.09 eV are HSE06's by our DFT code for the crystal's own cell, whose atoms were relaxed likewise, but on a k-mesh and with its symmetry kept. That hardly changed the gap.", "A carrier is widely spread in the hybrid. In so small a cell such a hole's exchange with itself and the size correction tend to make its level too deep, and it may really be shallow.", "At each structure's end our DFT code searched for a lower electronic state, with the net spin free. The atoms were held in that search, so it can miss a state that is lower only once they have moved. For the states that count it found none more than 0.03 eV lower.", "With r²SCAN+rVV10, VASP also relaxed the states that are stable or nearly so in a larger supercell, of 96 atoms whose images lie 15.0 Å apart, and corrected them likewise. That changed their energies by +0.18 eV at 0, +0.08 eV at −1 and −0.01 eV at −2. In that cell they and the perfect crystal were last relaxed with four k-points in place of one, which by itself changed their energies by up to 0.02 eV, except that a state with a trapped or a widely spread carrier kept one, and takes that change from a state without it. HSE06 wasn't run in that cell, and its energies at those charges are given the same changes. A still larger cell might move a level by up to as much again, either way. Any other charge takes the change of the nearest one that was repeated.", "As the Fermi level rises through the gap, the defect's charge goes from 0 to −1, then −2. (0/−1) lies 0.13 eV above the valence-band top and 0.97 eV below the conduction-band bottom. (−1/−2) lies 0.52 eV above the valence-band top and 0.58 eV below the conduction-band bottom. No positive state was found to be stable in the gap.", "Counting from the valence-band top, the study from r²SCAN+rVV10's energies, in the same gap, has (0/−1) at 0.07 eV; (−1/−2) at 0.39 eV.", "At a charge of −2, it has 4 Sb at 2.81 Å, where Ga had 4 Sb at 2.65 Å. At a charge of −1, with one unpaired electron and 38% of the atoms' spin on one Sb, it has 4 Sb at 2.86 to 2.88 Å, where Ga had 4 Sb at 2.65 Å, and lies 0.4 Å off the site. At a charge of 0, it has 4 Sb at 2.89 Å, where Ga had 4 Sb at 2.65 Å, and lies 0.5 Å off the site.", "The defect's own relaxation in HSE06 gained 0.01 eV at 0, 0.02 eV at −1 and 0.00 eV at −2. At a charge of 0 and −1 a carrier has a wide orbital, which in so small a cell gains up to 0.09 eV too much by exchange with itself, so it may be bound that much less.", "The following capture's numbers are only for information, and aren't settled, since a carrier has a wide orbital, which so small a cell confines. At a charge of −1 the defect can capture an electron from the conduction-band bottom, which frees 0.58 eV. The atoms then move, by 6.1 amu^½ Å in mass-weighted distance, and give 0.17 eV to phonons, so the emission peaks at 0.40 eV. By the forces that set off that motion, the phonons' mean energy is 18 meV, and so the Huang–Rhys factor is 9.5. That makes the band 0.13 eV wide at half its height in the cold, and 0.23 eV at 300 K. The two states' parabolas cross 0.24 eV up, which is the classical barrier to capture without light. Any error in HSE06's gap passes into these energies.", "No run was made at a positive charge, since the search stops where PBEsol shows no level of the defect's own for more holes, so such a state isn't ruled out.", "The search can miss holes that are trapped on separate anions, and the hybrid was given a further start for them only where its notes say so, on one choice of atoms. So a state with several holes may lie lower than any here, by some tenths of an eV or more, which would move or add levels on the valence band's side."], "on DD-RSH-CAM": ["Our DFT code then relaxed the perfect cell and four of the defect's structures in DD-RSH-CAM, on the same lattice but without dispersion forces. The perfect cell's atoms moved by up to 0.02 Å, which gained 0.02 eV, and the defect's structures were given the same moves beforehand. The valence-band top and the gap of 1.16 eV are DD-RSH-CAM's by our DFT code for the crystal's own cell, whose atoms were relaxed likewise, but on a k-mesh and with its symmetry kept. That narrowed the gap by 0.01 eV. DD-RSH-CAM's share of exact exchange falls from 100% at short range to 8% at long range, which is the inverse of the crystal's electronic permittivity, and is half way between at 0.4 Å.", "A carrier is widely spread in the hybrid. In so small a cell such a hole's exchange with itself and the size correction tend to make its level too deep, and it may really be shallow.", "At each structure's end our DFT code searched for a lower electronic state, with the net spin free. The atoms were held in that search, so it can miss a state that is lower only once they have moved. For the states that count it found none more than 0.03 eV lower.", "With r²SCAN+rVV10, VASP also relaxed the states that are stable or nearly so in a larger supercell, of 96 atoms whose images lie 15.0 Å apart, and corrected them likewise. That changed their energies by +0.18 eV at 0, +0.08 eV at −1 and −0.01 eV at −2. In that cell they and the perfect crystal were last relaxed with four k-points in place of one, which by itself changed their energies by up to 0.02 eV, except that a state with a trapped or a widely spread carrier kept one, and takes that change from a state without it. DD-RSH-CAM wasn't run in that cell, and its energies at those charges are given the same changes. A still larger cell might move a level by up to as much again, either way. Any other charge takes the change of the nearest one that was repeated.", "As the Fermi level rises through the gap, the defect's charge goes from 0 to −1, then −2. (0/−1) lies 0.19 eV above the valence-band top and 0.97 eV below the conduction-band bottom. (−1/−2) lies 0.56 eV above the valence-band top and 0.60 eV below the conduction-band bottom. No positive state was found to be stable in the gap.", "Counting from the valence-band top, the study from r²SCAN+rVV10's energies, in HSE06's gap of 1.1 eV, has (0/−1) at 0.07 eV; (−1/−2) at 0.39 eV. That puts (0/−1) 1.02 eV and (−1/−2) 0.70 eV below HSE06's conduction-band bottom.", "At a charge of −2, it has 4 Sb at 2.81 Å, where Ga had 4 Sb at 2.66 Å. At a charge of −1, with one unpaired electron and 35% of the atoms' spin on one Sb, it has 4 Sb at 2.86 Å, where Ga had 4 Sb at 2.66 Å, and lies 0.5 Å off the site. At a charge of 0, it has 4 Sb at 2.87 Å, where Ga had 4 Sb at 2.66 Å, and lies 0.5 Å off the site.", "The defect's own relaxation in DD-RSH-CAM gained 0.01 eV at 0, 0.01 eV at −1 and 0.01 eV at −2. At a charge of 0 and −1 a carrier has a wide orbital, which in so small a cell gains up to 0.14 eV too much by exchange with itself, so it may be bound that much less.", "The following capture's numbers are only for information, and aren't settled, since a carrier has a wide orbital, which so small a cell confines. At a charge of −1 the defect can capture an electron from the conduction-band bottom, which frees 0.60 eV. The atoms then move, by 6.3 amu^½ Å in mass-weighted distance, and give 0.15 eV to phonons, so the emission peaks at 0.44 eV. By the forces that set off that motion, the phonons' mean energy is 18 meV, and so the Huang–Rhys factor is 8.7. That makes the band 0.12 eV wide at half its height in the cold, and 0.21 eV at 300 K. The two states' parabolas cross 0.32 eV up, which is the classical barrier to capture without light. Any error in DD-RSH-CAM's gap passes into these energies.", "No run was made at a positive charge, since the search stops where PBEsol shows no level of the defect's own for more holes, so such a state isn't ruled out.", "The search can miss holes that are trapped on separate anions, and the hybrid was given a further start for them only where its notes say so, on one choice of atoms. So a state with several holes may lie lower than any here, by some tenths of an eV or more, which would move or add levels on the valence band's side."]}, "run_times": ["HSE06 single point, with a search for lower states, in our DFT code, 2 runs (48 atoms): 54 to 141 s each on 8 vCPUs (AMD EPYC).", "HSE06 relaxation, with a search for lower states, in our DFT code, 5 runs (48 atoms): 88 to 829 s each on 8 vCPUs (AMD EPYC, Intel Xeon).", "HSE06 band edges of the host in our DFT code (4 atoms): 7 s on 16 vCPUs (AMD EPYC).", "HSE06 relaxation of the host's own cell in our DFT code (4 atoms): 20 s on 8 vCPUs (Intel Xeon).", "HSE06 band edges of the host in our DFT code (4 atoms): 28 s on 8 vCPUs (Intel Xeon).", "DD-RSH-CAM single point, with a search for lower states, in our DFT code, 2 runs (48 atoms): 79 to 301 s each on 8 vCPUs (AMD EPYC, Intel Xeon).", "DD-RSH-CAM relaxation, with a search for lower states, in our DFT code, 5 runs (48 atoms): 146 to 1,098 s each on 8 vCPUs (AMD EPYC, Intel Xeon).", "DD-RSH-CAM band edges of the host in our DFT code (4 atoms): 7 s on 16 vCPUs (AMD EPYC).", "DD-RSH-CAM relaxation of the host's own cell in our DFT code (4 atoms): 11 s on 8 vCPUs (AMD EPYC).", "DD-RSH-CAM band edges of the host in our DFT code (4 atoms): 43 s on 8 vCPUs (Intel Xeon).", "HSE06 single point of a reference in our DFT code, 2 runs (1 to 4 atoms): 14 to 23 s each on 8 vCPUs (AMD EPYC).", "r²SCAN+rVV10 single point, with a search for lower states, in our DFT code, 4 runs (48 atoms): 35 to 56 s each on 8 vCPUs (AMD EPYC, Intel Xeon).", "r²SCAN+rVV10 single point of a reference in our DFT code, 2 runs (1 to 4 atoms): 6 to 8 s each on 8 vCPUs (AMD EPYC, Intel Xeon)."]}